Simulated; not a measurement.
{"material": "amorphous SiO₂/largely crystalline HfO₂ with an oxide layer of 75% B and 25% Ba", "family": "dipole layers between amorphous silica and largely crystalline hafnia", "design": {"dopant": "B", "codopant": "Ba", "share": 25}, "added_cations_1e14_per_cm2": {"B": 5.44, "Ba": 1.81}, "method": "Learned potentials made this structure. NEP89 quenched the two films, and PET-MAD relaxed them, and then, with every mass set to 25 u, melted the middle of the stack at 5000 K, held it at 3200 K for 4.5 ps, cooled it to 1400 K in 9 ps and then to 100 K, and relaxed it. r²SCAN in our DFT code at 500 eV (PAW, Γ point, dipole correction) then relaxed it for up to 12 steps, towards 0.12 eV/Å. Atoms tagged 0 stayed where the potentials put them, and those tagged 2 moved as one body. The undoped stacks' and crystalline oxides' values were calculated beforehand in our DFT code, with the same PAW files. A threshold shift is the vacuum step of a blank, which is the same stack with a layer of HfO₂, less this stack's.", "check_against_measurements": {"summary": "This method missed its check against measured shifts twice. At first, against the stack with no layer, only three of La, Al, Y, Mg and Sc had the right sign, where four were asked. The blank was brought in after that, and Ti, Ta, Sr and three lanthanides were tried, the last with Y standing in for them in the melt. Differences between layers were then 0.32 V off (root mean square), where 0.25 was allowed and predicting no change gives 0.44. Against the blank, ten of the 11 shifts were too negative, and two of the three measured as positive weren't reproduced. The most negative shift was about twice the largest reported for it, and for the four new elements with negative measured shifts, differences were no better than predicting none. So the check supports a large change's direction, and not its size. Most measured doses are unknown, and two values are inferred from abstracts. The other elements, and the gap, thickness and energy, are unchecked.", "properties": {"threshold shift": {"bar": "missed, with differences between layers 0.32 V off, where 0.25 was allowed and predicting no change gives 0.44, and two of three measured positive shifts not reproduced", "least_change_taken_as_resolved": "0.75 V"}}}, "limits": "There is no silicon channel, gate metal or fixed charge, and the layer was put at the interface by hand. The potentials have no explicit long-range electrostatics. PET-MAD's energies favour large dipoles more than r²SCAN's do, so it probably exaggerates differences between layers. The slab's free faces can set its gap. The melt's height is fixed by an assumed volume for each oxide, which the added thickness mostly repeats.", "zero_of_the_shifts": "The blank only adds HfO₂ to HfO₂, which should shift nothing, yet its vacuum step lies 0.26 ± 0.05 V from that of the stack with no layer, for an unknown cause. So the zero of these shifts is unsure by about that much, and those from the blank were mostly more negative than the measured ones.", "cells": 128, "threshold_shift_V": {"mean": -0.662, "standard_error": 0.083}, "added_thickness_angstrom": {"mean": 2.467, "standard_error": 0.029}, "slab_gap_r2SCAN_plus_HSE06_opening_eV": {"mean": 4.933, "standard_error": 0.067}, "energy_per_cation_from_crystalline_oxide_eV": {"mean": -0.534, "standard_error": 0.035}, "single_cells_shifts_V": [-0.45, -2.01, -1.14, -0.97, -0.31, 1.04, -1.59, -0.71, -1.38, -1.36, 0.71, -0.54, -2.04, -0.54, -0.35, 0.7, -0.85, -0.84, 1.51, -1.06, -1.83, -0.79, 0.26, -0.57, -1.03, -0.45, -1.35, -1.38, -1.17, -0.65, -0.18, -1.25, -1.59, -1.49, 1.1, -1.64, -1.8, 2.71, -1.66, 1.11, -1.37, 0.29, -1.19, -0.38, -1.27, -1.15, 1.33, -0.51, -0.55, 0.51, -0.55, -2.17, 0.87, -0.09, -1.26, -1.36, -1.07, -0.3, -2.28, 0.69, -0.96, -0.85, -0.1, -1.12, -0.49, 0.16, -0.03, -1.2, 0.7, -1.46, -0.07, 0.93, -0.14, -0.62, 0.4, -1.57, -1.14, -1.83, 0.15, 1.09, -1.38, -0.52, -0.97, -1.99, 0.08, -1.41, -1.34, 0.54, -0.87, -2.6, -1.01, -1.16, -0.04, -0.19, -0.33, -1.41, -1.38, -0.72, -0.35, -1.07, -0.38, -0.82, -0.04, -0.59, -0.49, -0.25, -0.46, -0.69, -0.66, -1.08, -0.73, -1.21, -0.74, -1.13, -0.37, -2.16, -0.41, -1.82, -1.3, -2.18, 2.41, -0.02, 0.17, -1.17, -1.52, -0.93, -0.16, -2.15], "report": "Means over 128 cells, each ± its standard error. Learned potentials melted, quenched and relaxed them, and r²SCAN relaxed their middles further.\nThreshold shift from the blank: −0.66 ± 0.08 V. Single cells scatter by 0.94 V, with quartiles of −1.31, −0.73 and −0.17 V.\nThat is a dipole of −0.24 ± 0.03 D for each added cation, counted positive where the hafnia's side is positive.\nFrom the stack with no layer, the shift would be −0.40 ± 0.08 V. The check against measurements didn't settle which zero is better.\nFormal ionic charges on the same atoms, with no electronic screening, would give −0.76 ± 0.26 V from the blank.\nIn 4 of the cells, HSE06 at fixed atoms moves the shift by −0.03 ± 0.01 V. That isn't included.\nNo measured shift was compared for B.\nNo measured shift was compared for Ba.\nB: effective coordination number 3.0, with B–O bonds of 1.37 Å. Of its oxygens, 26% also bind Si and 61% Hf. Its depths have a standard deviation of 1.8 Å.\nBa: effective coordination number 5.4, with Ba–O bonds of 2.72 Å. Of its oxygens, 35% also bind Si and 62% Hf. Its depths have a standard deviation of 1.4 Å.\nAgainst the stack with no layer, Si–O–Si bridges change by +0.5 ± 0.2 a cell, and oxygens on just one Si by −0.8 ± 0.3. Against the blank, whose HfO₂ itself opens about two bridges, they change by +2.5 ± 0.2 and −4.9 ± 0.3.\nThickness added to the stack with no layer: +2.47 ± 0.03 Å. The melt was held 2.33 Å taller, by an assumed 32.1 Å³ for each added cation with its oxygen, so this thickness mostly repeats an input.\nGap of the whole slab: 4.93 ± 0.07 eV, against 5.09 in the blank. It is r²SCAN's mean of 3.90 eV, plus the 1.04 eV that HSE06 adds in 4 of the cells.\nIn r²SCAN the highest filled state lies 94% on O, with 29% in the two unmelted outer layers. In r²SCAN the lowest empty state lies 47% on O, 44% on Hf, 7% on Si, with 68% in the two unmelted outer layers. A state's shares are as our DFT code divides it among the atoms, and another division would give other shares.\nEnergy to take in a cation from B₂O₃ (space group 152, relaxed in r²SCAN in VASP) and BaO (space group 225, relaxed in r²SCAN in VASP): −0.53 ± 0.03 eV. It includes what the fast quench leaves in the glass.\nr²SCAN's root mean square force on the melted atoms was 0.23 eV/Å before it relaxed them. The largest force left in a cell has a median of 0.10 eV/Å, and is at most 1.98.", "run_times": ["melt and quench of 2 cells with the learned potential PET-MAD, 64 runs (163 atoms): 2,264 to 5,945 s each on 4 vCPUs (AMD EPYC, Intel Xeon).", "r²SCAN relaxation in our DFT code, 128 runs (163 atoms): 100 to 1,123 s each on 16 vCPUs (AMD EPYC, Intel Xeon).", "HSE06 single point in our DFT code, 4 runs (163 atoms): 363 to 443 s each on 16 vCPUs (AMD EPYC)."]}